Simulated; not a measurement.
{"formula": "YTaCo4B4", "space_group": "P4/mmm", "property": "Bader charges", "method": {"name": "r²SCAN, with Bader's analysis of the density", "program": "our DFT code", "known_error": "In our tests on over 100 crystals, our DFT code's and VASP's mean charges of an element differed by 0.01 e in the median, and by about 0.3 e at most, in perchlorates, where our DFT code's match a calculation with all the electrons."}, "notes": ["Sites are numbered by element in the order of the structure's list, and are given only where an element's atoms differ by 0.05 e or more.", "A Bader charge is not an oxidation state: in a salt it's usually smaller, and in an alloy it also counts how the atoms share the space.", "Our own script averages the atoms' charges, and gives any maximum of the density on a bond between two like atoms of a non-metal or metalloid to those atoms.", "Electrons between the atoms, as in an electride, count as an atom's unless the density has a maximum there.", "The values leave out spin–orbit coupling.", "The remaining notes are on the crystal's structure and ground state.", "r²SCAN puts the magnetic metals Cr, Fe and Co too low in energy beside many of their compounds, so one that has been made can seem unstable, most of all where that element is among its competing phases."], "structure": {"cell": {"a": 3.449, "c": 8.882}, "sites": [["Y", "1a", 0, 0, 0], ["Ta", "1d", 0.5, 0.5, 0.5], ["Co", "4i", 0, 0.5, 0.2695], ["B", "2g", 0, 0, 0.3951], ["B", "2h", 0.5, 0.5, 0.161]], "relaxed_in": "r²SCAN", "starting_structure": "a calculated one, made by putting other elements into a structure from the Materials Project or the Crystallography Open Database and relaxing it with the learned potential PET-OMat"}, "values": {"mean_charges_e": {"Y": 1.75, "Ta": 1.71, "Co": -0.23, "B": -0.63}, "charges_of_unlike_sites_e": {"B1": -0.59, "B2": -0.67}, "mean_basin_volumes_Å3": {"Y": 13.6, "Ta": 11.9, "Co": 10.5, "B": 9.5}}, "ground_state": {"method": "r²SCAN", "program": "our DFT code", "energy_above_hull_meV_per_atom": 40, "magnetic_order": "none"}, "run_times": {"this_property": ["Our DFT code, r²SCAN single point with Bader charges (10 atoms, 784 k-points): 36 s on 4 vCPUs (AMD EPYC)."]}}